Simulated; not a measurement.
{"formula": "BaZrO3", "space_group": "Imma", "property": "Seebeck coefficient against doping and temperature", "of": {"carriers": "electrons"}, "method": {"name": "Boltzmann equation at a constant relaxation time, on r²SCAN's bands with spin–orbit coupling", "program": "The DFT code and BoltzTraP2 26.3.1", "known_error": "In our only tests with gaps over 1 eV in r²SCAN, on three oxides and TiCoSb, whose gaps reach 2.2 eV, it fell short of all 14 measured coefficients, typically by a third."}, "notes": ["BoltzTraP2 interpolated the bands from 349 k-points that symmetry leaves distinct, and misses further points near the edges by about 1 meV.", "Each mass is that of one parabolic band with as many electrons and the same conductivity or Seebeck coefficient.", "The values without an axis are for grains of all orientations side by side.", "While one sign of carrier conducts, the coefficient depends on how the relaxation time changes with energy, and not on its length. The second set of values has scattering in proportion to the density of states, which in doped crystals missed measurements by more, nearly always falling short, and sometimes had the wrong sign.", "Doping only moves the Fermi level in the static crystal's bands, which is crude at 10²¹ per cm³. Phonon drag and polarons are left out, and whether the crystal can be so doped or so heated isn't calculated.", "The remaining notes are on the crystal's structure and ground state.", "The gap in r²SCAN is typically 20 to 30% too narrow, by our tests."], "caution": "Some of these results are doubtful; see the notes after them.", "structure": {"cell": {"a": 5.946, "b": 8.408, "c": 5.947}, "sites": [["Ba", "4e", 0, 0.25, 0.5], ["Zr", "4a", 0, 0, 0], ["O", "4e", 0, 0.25, 0.0098], ["O", "8g", 0.25, 0.5049, 0.25]], "relaxed_in": "r²SCAN", "starting_structure": "a calculated one from the Open Quantum Materials Database"}, "values": {"net_doping_per_cm3": [1e+18, 1e+19, 1e+20, 1e+21], "seebeck_coefficient_microvolt_per_K": {"300 K": [-523, -328, -157, -51], "600 K": [-635, -437, -248, -98], "900 K": [-698, -500, -306, -136]}, "seebeck_coefficient_with_scattering_by_density_of_states_microvolt_per_K": {"300 K": [-448, -256, -100, -26], "600 K": [-559, -362, -180, -55], "900 K": [-624, -426, -236, -86]}, "seebeck_coefficient_by_axis_microvolt_per_K": {"a": {"300 K": [-522, -328, -157, -51], "600 K": [-634, -437, -248, -98], "900 K": [-697, -499, -305, -136]}, "b": {"300 K": [-525, -330, -158, -51], "600 K": [-636, -438, -249, -98], "900 K": [-698, -500, -306, -136]}, "c": {"300 K": [-522, -328, -157, -51], "600 K": [-634, -437, -248, -98], "900 K": [-697, -499, -305, -136]}}, "conductivity_over_relaxation_time_1e18_per_ohm_m_s": {"300 K": [0.046, 0.46, 4.5, 44], "600 K": [0.045, 0.45, 4.5, 44], "900 K": [0.044, 0.44, 4.4, 43]}, "conductivity_over_relaxation_time_by_axis_1e18_per_ohm_m_s": {"a": {"300 K": [0.047, 0.46, 4.6, 45], "600 K": [0.046, 0.46, 4.5, 44], "900 K": [0.045, 0.45, 4.5, 43]}, "b": {"300 K": [0.045, 0.45, 4.5, 44], "600 K": [0.045, 0.45, 4.4, 44], "900 K": [0.044, 0.44, 4.4, 43]}, "c": {"300 K": [0.046, 0.46, 4.6, 44], "600 K": [0.045, 0.45, 4.5, 44], "900 K": [0.045, 0.45, 4.4, 43]}}, "fermi_level_above_the_conduction_band_bottom_eV": {"300 K": [-0.09, -0.02, 0.06, 0.25], "600 K": [-0.24, -0.12, 0.02, 0.23], "900 K": [-0.41, -0.23, -0.04, 0.21]}, "conductivity_mass_in_electron_masses": {"300 K": [0.61, 0.62, 0.62, 0.64], "600 K": [0.62, 0.62, 0.63, 0.64], "900 K": [0.63, 0.64, 0.64, 0.66]}, "seebeck_mass_in_electron_masses": {"300 K": [1.3, 1.3, 1.4, 1.7], "600 K": [1.5, 1.5, 1.6, 1.8], "900 K": [1.6, 1.6, 1.6, 1.8]}, "highest_power_factor_over_relaxation_time_1e10_W_per_m_K2_s": {"300 K": 13, "600 K": 42, "900 K": 80}, "doping_at_that_power_factor_per_cm3": {"300 K": 3e+20, "600 K": 9e+20, "900 K": 1e+21}, "seebeck_coefficient_at_that_power_factor_microvolt_per_K": {"300 K": -95, "600 K": -102, "900 K": -136}, "with_a_coefficient_of_at_least_100_microvolt_per_K": {"highest_power_factor_over_relaxation_time_1e10_W_per_m_K2_s": {"300 K": 13}, "doping_at_that_power_factor_per_cm3": {"300 K": 3e+20}, "seebeck_coefficient_at_that_power_factor_microvolt_per_K": {"300 K": -101}}, "gap_of_these_bands_eV": 3.71}, "ground_state": {"method": "r²SCAN", "program": "dft", "energy_above_hull_meV_per_atom": 0, "magnetic_order": "none"}, "notes_on_the_results": {"notes": ["The bands have a gap of 3.71 eV, against a gap of 3.74 eV without spin–orbit coupling.", "Within 0.3 eV of their bottom, the conduction bands have minima at Γ (one valley, shared by 2 bands) and at Γ (one valley, 0.08 eV higher).", "The highest power factor is sought among the dopings of 10¹⁷ to 10²¹ per cm³ that give the coefficient the carriers' own sign, and leave the Fermi level within 0.5 eV of the gap. At 900 K it is still rising at one of those limits. At 300 K its coefficient is under 100 μV/K in size, so the carriers' own conduction of heat would leave a poor thermoelectric.", "The remaining notes are on the crystal's structure and ground state.", "The crystal's relaxation began in space group Pnma with 20 atoms in the primitive cell, and ended within 0.03 Å of the higher symmetry of space group Imma."]}, "run_times": {"this_property": ["r²SCAN+SOC single point with band energies, 3 runs (10 atoms, 4×4×4 k-mesh): from 14 s (bands at 58 k-points) to 29 s (bands at 217 k-points) on 16 vCPUs (AMD EPYC), summing to 61 s.", "BoltzTraP2, band interpolation and Boltzmann transport (10 atoms, 12 bands, 349 irreducible k-points): 6 s on 4 vCPUs (Intel Xeon).", "BoltzTraP2, band interpolation and search for valleys (10 atoms, 12 bands, 349 irreducible k-points): 3 s on 4 vCPUs (Intel Xeon).", "Together these used 17 vCPU-minutes."]}}